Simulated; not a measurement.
{"formula": "ScIr3B2", "space_group": "P6/mmm", "property": "phonon-limited electrical resistivity", "method": {"name": "An attempt at harmonic phonons and their coupling to each spin's electrons by linear response in PBEsol, without spin–orbit coupling", "program": "dft", "known_error": "It leaves out magnons and disorder of the spins, and in our tests it gave 0.24 to 0.79 times the measured resistivities of seven magnets that are ordered at 300 K, and Fe's current a polarisation of 21%, against 77% measured in a film (arXiv:2412.20531)."}, "notes": ["It's in PBEsol since the DFT code's linear response in r²SCAN doesn't take magnets.", "The remaining notes are on the crystal's structure and ground state.", "r²SCAN can give a metal moments that are too large, or that the real one lacks, and can choose the wrong order."], "caution": "The crystal's structure or ground state is in some doubt; see the notes after the results.", "values": {"resistivity_300K_microohm_cm": null}, "structure": {"cell": {"a": 5.54, "c": 2.901}, "sites": [["Sc", "1a", 0, 0, 0], ["Ir", "3g", 0.5, 0, 0.5], ["B", "2c", "1/3", "2/3", 0]], "relaxed_in": "r²SCAN", "starting_structure": "a calculated one from the Materials Project"}, "ground_state": {"method": "r²SCAN", "program": "dft", "energy_above_hull_meV_per_atom": 57, "magnetic_order": "antiferromagnetic", "kind_of_order_is_decided_in_this_method": false}, "notes_on_the_results": {"notes": ["No value is given. In PBEsol it has an imaginary harmonic phonon, of 5.0i meV at Γ, as folded into the magnetic cell's zone. In this magnetic order the crystal may distort, or be held by its atoms' own motion, or the functional may be wrong. In that phonon, Ir has 100% of the atoms' mean square displacement. That displacement is 100% in the plane of a and b. Of the mean square motion between Ir and its nearest neighbours (B), nearly all is across the bonds. The run stops at the first phonon past about 2.5i meV, so any that it hadn't reached may be more strongly imaginary. For the linear response, the crystal was first relaxed again in PBEsol, where its volume is 1.2% smaller. The moments within its atoms' spheres are 26% below the ground state's.", "The remaining notes are on the crystal's structure and ground state.", "The magnetic order is undecided, since the lowest states are too close to rank with confidence."]}, "run_times": {"this_property": ["PBEsol single point (12 atoms, 60 k-points, spin-polarised): 9 s on 4 vCPUs (AMD EPYC).", "PBEsol single point (12 atoms, 588 k-points, spin-polarised): 22 s on 16 vCPUs (AMD EPYC).", "PBEsol relaxation (12 atoms, 240 k-points, spin-polarised, 5 steps): 11 s on 16 vCPUs (AMD EPYC).", "PBEsol DFPT electron–phonon coupling with its ground state and Boltzmann resistivity, stopped early after an imaginary phonon (12 atoms, 216 k-points, 8-point q-mesh, spin-polarised): 5.1 min on 60 vCPUs (AMD EPYC).", "Together these used 5.3 vCPU-hours."]}}